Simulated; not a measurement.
{"formula": "Y4TiSi2O9F6", "space_group": "Cmcm", "property": "band gap", "method": {"name": "HSE06, without phonons or spin–orbit coupling, but for the values that name the coupling", "program": "dft"}, "structure": {"cell": {"a": 14.89, "b": 10.583, "c": 7.05}, "sites": [["Y", "8g", 0.1301, 0.2071, 0.25], ["Y", "8g", 0.1462, 0.5645, 0.25], ["Ti", "4a", 0, 0, 0], ["Si", "8g", 0.157, 0.8797, 0.25], ["O", "4c", 0, 0.0631, 0.25], ["O", "8g", 0.2086, 0.0147, 0.25], ["O", "8g", 0.2189, 0.7533, 0.25], ["O", "16h", 0.0942, 0.1268, 0.5573], ["F", "4c", 0, 0.3042, 0.25], ["F", "4c", 0, 0.5898, 0.25], ["F", "16h", 0.1417, 0.3873, 0.0618]], "relaxed_in": "r²SCAN", "starting_structure": "a calculated one from the Materials Project"}, "values": {"band_gap_eV": 4.58, "gap_type": "direct", "valence_top_at": "Γ", "conduction_bottom_at": "Γ", "least_direct_gap_eV": 4.58, "band_gap_with_spin_orbit_eV": 4.58}, "ground_state": {"method": "r²SCAN", "program": "dft", "energy_above_hull_meV_per_atom": 0, "band_gap_eV": 3.29, "magnetic_order": "none"}, "notes_on_the_results": {"notes": ["Spin–orbit coupling doesn't change the gap in r²SCAN on this structure, and so is taken not to change HSE06's."], "on_the_method": {"known_error": "In our tests on 35 oxides of early transition metals to which it gave over 4 eV, HSE06's gap was always wider than the measured one, mostly an edge of absorption, by 1.0 eV on average."}}, "run_times": {"this_property": ["HSE06 single point with band energies (44 atoms, 12 k-points, bands at 3 k-points): 36 s on 16 vCPUs (AMD EPYC).", "r²SCAN+SOC single point with band energies (44 atoms, 24 k-points, with a search for the band edges over many further k-points): 35 s on 16 vCPUs (AMD EPYC).", "Together these used 19 vCPU-minutes.", "Of these, the runs added for a study of the band edges with spin–orbit coupling (methods run: r²SCAN+SOC) used 9.3 vCPU-minutes.", "A calculation may also rest on runs that weren't added for it."]}}